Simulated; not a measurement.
{"molecule": "In(OAc)", "what": "The cross section and rate for the ionisation of (acetato)indium by electrons, with its polarisability, in the gas", "formula": "C2H3InO2", "ligands": {"OAc": "acetato"}, "about": "Each species is calculated as one molecule in vacuum, in its lowest form found. Molecules are chosen to fill series, and some have never been made.", "series": ["The ions of M(OAc), in the gas", "The ions of InX, in the gas", "The ions of InMeₙ(OAc), in the gas", "The ions of In(OAc)ₙ, in the gas"], "method": {"structure": "The lowest form found of the neutral, a singlet, from starts that the learned potential OrbMol-v2 proposed. It was relaxed in ωB97X-D3(BJ), in PySCF.", "cross_section": "The binary-encounter-Bethe (BEB) model of Kim and Rudd (Phys. Rev. A 50, 3954), a formula with no fitted constant, on the binding and kinetic energies of Hartree–Fock orbitals from PySCF 2.15.1. Those are in def2-TZVP. The level with the largest share (93%) of the orbital that ωB97X-D3(BJ)'s ion lacks is moved to ωB97M-V's vertical ionisation energy, as is any that lies above that, and the others keep Hartree–Fock's energies, which are often too deep. The rates depend strongly on those levels, so they're rougher than the peak. It's the total over all the ions that a collision gives, but leaves out excitation followed by autoionisation. Orbitals of like energies are listed together. Atoms beyond Ne have that basis uncontracted, and SBKJC core potentials, after Huo and Kim (Chem. Phys. Lett. 319, 576). Ionisation from those cores is left out.", "on_G₀W₀'s_levels": "The same sum, on ωB97X-D3(BJ)'s orbitals in that basis, with their binding energies from PySCF's G₀W₀ (density-fitted, by analytic continuation), and with no level moved. Each estimates a band of the photoelectron spectrum, without spin–orbit coupling, though beyond about 20 eV a real band often breaks up into satellites. Levels that DFT puts deeper than 40 eV only keep DFT's energies, and are marked so. A level's make-up is Löwdin's, in the free atoms' orbitals.", "dipole_and_polarisability": "ωB97M-V without its VV10 term, in PySCF, with all electrons in x2c-TZVPPall and diffuse functions. The polarisability is the electronic part alone, from the dipole in small static fields."}, "checks_against_measurements": ["On 13 measured peak cross sections of main-group molecules (etchants, CO2 and halides of Si, Ga, Ge and Sn), BEB on Hartree–Fock's levels is off by a mean of 1.54 Å² (20.6%), and it misses the limits that were set beforehand (20% in values, 50% in their differences, and 85% of those with the right sign). Its mean signed error is -9.8%, and its largest is 3.71 Å². Its differences between related molecules are 38% off, and 10 of the 11 that are clearly not zero have the right sign. On those 13, BEB on G₀W₀'s levels is off by 22.7%, and misses the limits too. On 7 more (alcohols, oxides of nitrogen and C2H2), which are too few to judge, the two are off by 12.5% and 20.6%, or 16.1% and 19.5% with a rough value for SiMe4.", "The rates, and the cross sections away from the peak, aren't checked.", "On 240 measured photoelectron bands up to 20 eV, of 50 small closed-shell molecules with no metal (matched in order), G₀W₀ is off by a mean of 0.24 eV (1.6%) and at most 1.0 eV, which passes the limit of 3% that was set beforehand. On 58 measured first bands of closed shells, many with heavy atoms, G₀W₀ is off by a mean of 0.15 eV (1.3%) and at most 0.5 eV, which passes the limit of 3% that was set beforehand. Radicals' aren't checked.", "On 16 measured polarisabilities (of hydrides, halides, three metallocenes and OsO4), ωB97M-V is off by a mean of 0.31 Å³ (3.6%), which passes the limit of 6% that was set beforehand, as do its trends. It had no case like this one, so this counts as unchecked."], "vertical_ionisation_energy_eV": {"ωB97M-V": 8.99, "PBE0-D3(BJ)": 8.82, "r²SCAN-D4": 8.71, "B2GP-PLYP-D3(BJ)": 8.99, "CCSD(T)": 9.06}, "Hartree–Fock_orbitals_[binding_eV,kinetic_eV,electrons]": [[8.8, 26.6, 2, "moved to the ionisation energy"], [12.2, 63.3, 4], [13.4, 46.0, 2], [14.7, 37.1, 2], [15.2, 35.0, 2], [17.0, 36.3, 2], [17.8, 56.0, 2], [18.0, 49.0, 2], [20.4, 58.3, 2], [27.1, 57.4, 2], [27.7, 118.9, 10], [35.5, 76.8, 2], [38.8, 66.9, 2], [97.2, 89.5, 6], [144.5, 59.8, 2], [307.5, 436.0, 4], [558.8, 794.4, 4]], "BEB_cross_section_Å²": {"10 eV": 0.193, "12 eV": 0.58, "15 eV": 1.47, "20 eV": 3.44, "30 eV": 6.58, "50 eV": 9.68, "70 eV": 10.6, "100 eV": 10.7, "200 eV": 9.1, "500 eV": 5.69, "1000 eV": 3.55}, "its_peak": {"eV": 86, "Å²": 10.8}, "BEB_rate_coefficient_for_Maxwellian_electrons_m³_per_s": {"kT = 2 eV": {"value": 3.1e-16, "with_the_methods'_highest_and_lowest_ionisation_energies": [3e-16, 3.6e-16]}, "kT = 3 eV": {"value": 2.2e-15, "with_the_methods'_highest_and_lowest_ionisation_energies": [2.1e-15, 2.4e-15]}, "kT = 5 eV": {"value": 1.3e-14, "with_the_methods'_highest_and_lowest_ionisation_energies": [1.3e-14, 1.4e-14]}, "kT = 10 eV": {"value": 6.8e-14, "with_the_methods'_highest_and_lowest_ionisation_energies": [6.8e-14, 7e-14]}}, "on_G₀W₀'s_levels": {"G₀W₀_levels_[binding_eV,kinetic_eV,electrons,make-up]": [[9.1, 36.8, 2, "50% In 5s, 29% O 2p"], [10.5, 67.7, 2, "95% O 2p"], [10.8, 63.5, 2, "99% O 2p"], [12.5, 39.9, 2, "40% In 5s, 33% O 2p"], [13.5, 38.4, 2, "42% C 2p, 31% O 2p"], [14.2, 38.9, 2, "44% C 2p, 28% H 1s"], [15.7, 36.6, 2, "51% C 2p, 32% O 2p"], [15.8, 53.0, 4, "51% O 2p, 26% C 2p"], [18.0, 55.4, 2, "34% O 2p"], [24.0, 95.9, 2, "67% In 4d"], [24.3, 72.8, 2, "42% In 4d, 27% C 2s"], [24.5, 119.1, 8, "97% In 4d"], [29.7, 78.0, 2, "67% O 2s, 28% C 2p"], [32.8, 67.1, 2, "53% O 2s, 26% C 2s"], [84.9, 89.8, 6, "100% In 4p", "DFT's"], [128.0, 60.5, 2, "100% In 4s", "DFT's"], [281.2, 435.5, 4, "99% C 1s", "DFT's"], [522.3, 793.8, 4, "100% O 1s", "DFT's"]], "BEB_cross_section_Å²": {"10 eV": 0.145, "12 eV": 0.659, "15 eV": 1.8, "20 eV": 4.21, "30 eV": 7.81, "50 eV": 11.3, "70 eV": 12.3, "100 eV": 12.3, "200 eV": 10.4, "500 eV": 6.44, "1000 eV": 4.01}, "its_peak": {"eV": 84, "Å²": 12.4}, "BEB_rate_coefficient_for_Maxwellian_electrons_m³_per_s": {"kT = 2 eV": 3.4e-16, "kT = 3 eV": 2.5e-15, "kT = 5 eV": 1.6e-14, "kT = 10 eV": 8.1e-14}, "agreement": "Its first level, at 9.05 eV, is 1% above ωB97M-V's vertical ionisation energy. Its peak is 15% above that on Hartree–Fock's levels, and its rate at kT = 3 eV is 16% above theirs."}, "in_ωB97M-V": {"dipole_moment_D": 0.55, "mean_polarisability_Å³": 10.8}, "atoms_in_ωB97X-D3(BJ)_Å": "In 0.000 0.000 0.000; O -1.393 -1.853 0.183; C -2.221 -1.196 0.882; C -3.459 -1.877 1.406; O -2.009 0.021 1.166; H -4.270 -1.158 1.512; H -3.745 -2.701 0.754; H -3.230 -2.283 2.396", "run_times": ["ωB97X-D3(BJ) relaxations of a neutral species, with its vibrations, and its single points in four functionals and with spin–orbit coupling, and its ions at that structure, its Hartree–Fock orbitals and its dipole in small fields, in PySCF (8 atoms): 537 s on 4 vCPUs (AMD EPYC).", "ωB97X-D3(BJ) single points of a neutral and its cation, with the neutral's Hartree–Fock orbitals and G0W0 levels, in PySCF (8 atoms): 61 s on 4 vCPUs (AMD EPYC)."]}